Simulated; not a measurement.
{"reaction": "SnH3(OH) → SnH3 + OH", "what": "Loss of OH from trihydrido(hydroxo)tin as a radical, in the gas", "ligands": {"OH": "hydroxo"}, "about": "Each species is calculated as one uncharged molecule in vacuum, in its lowest form found, whatever its form in a real solid, liquid or vapour. Molecules are chosen to fill series, and some have never been made.", "series": ["Loss of OH from MH3(OH) as a radical, in the gas", "Loss of X from SnH3X as a radical, in the gas", "Loss of OH from Sn(OH)Z3 as a radical, in the gas"], "method": {"program": "The DFT code, in Gaussian basis sets, with all electrons and scalar relativity (X2C).", "structures": "Shapes, conformers and spins were searched with the learned potential OrbMol-v2. The lowest few of each spin were then relaxed in PBE0-D3(BJ), which also gave the harmonic vibrations. That used x2c-TZVPPall on C and H, and the energies' basis on other atoms.", "energies": "Single points on those structures, each with a search for lower electronic states, in x2c-TZVPPall (quadruple zeta from K on) with added diffuse functions, and with no counterpoise correction. Open shells are unrestricted, and so is a singlet where that lowers it. Each species has the spin that is lowest in ωB97M-V, which is the main method. ωB97M(2) is a double hybrid.", "CCSD(T)": "On restricted Hartree–Fock orbitals, in x2c-TZVPPall, plus MP2's change on going to x2c-QZVPPall with added diffuse functions. Hf to Hg instead have cc-pwCVTZ-PP and cc-pwCVQZ-PP, with core potentials. The valence is correlated, with any shells just under it, and the rest is frozen. It isn't extrapolated to a complete basis.", "thermal_terms": "An ideal gas at 1 bar, of rigid rotors with PBE0-D3(BJ)'s unscaled harmonic vibrations. The entropy of modes under about 100 cm⁻¹ is damped by Grimme's formula. Only one conformer counts, so entropies and free energies of floppy molecules are rough. All the methods share these terms, and the spin–orbit shift.", "charges_and_bond_orders": "Intrinsic charges and spin populations come from the DFT code's own form of intrinsic atomic orbitals, and bond orders are Wiberg–Mayer indices in similar orbitals.", "spin_orbit_coupling": "Its shift is that of self-consistent two-component PBE0, in a triple-zeta basis with spin–orbit core potentials on heavy atoms. A light degenerate radical has its first-order lowering instead, and a free F, Cl or Br atom has its hydride's shift plus that lowering (an atom's from the DFT code's built-in PBE atom)."}, "check_against_measurements": "This reaction counts as unchecked, as the check had too few cases like it. On 36 measured main-group bond enthalpies (nearly all to H, halogens or alkyls, and none of them to Ga or In), ωB97M-V is off by a mean of 10 kJ/mol (3.1%), and passes the marks that were set beforehand.", "check_of_the_search": "Of 139 random reactions that were searched again, with 2.5 times the effort and other random starts, 0 of 263 species and 2 of 32 saddles came out over 4 kJ/mol lower. The largest fall in a barrier was 41 kJ/mol (13%). The reaction enthalpies moved by a mean of 0.1 kJ/mol (0.04%). That leaves out 1 whose repeat hadn't ended.", "products_less_reactants": {"enthalpy_at_298_K_kJ_per_mol": {"ωB97M-V": 375.9, "PBE0-D3(BJ)": 364.7, "r²SCAN-D4": 364.1, "ωB97M(2)": 383.0, "CCSD(T)": 378.8}, "agreement": "The 5 values agree on its sign. They span 19 kJ/mol, or 5% of ωB97M-V's.", "its_parts_kJ_per_mol": {"ωB97M-V electronic energy": 389.3, "spin–orbit shift": -1.3, "PBE0-D3(BJ) zero-point energy": -17.8, "heating to 298 K": 5.7}, "PBE0-D3(BJ)_entropy_at_298_K_J_per_mol_K": 136, "ωB97M-V_Gibbs_energy_at_1_bar_kJ_per_mol": {"298 K": 335, "500 K": 307, "700 K": 280}, "D3(BJ)_dispersion's_part_of_PBE0's_value_kJ_per_mol": 2.7}, "the_broken_bond_in_PBE0-D3(BJ)": {"ligand": "OH", "distances_Å": {"Sn–O": 1.974}, "bond_order": 0.75, "relaxed_force_constant_N_per_m": 318, "ligand's_intrinsic_charge_e": -0.5, "ligand's_Bader_charge_e": -0.65, "electronic_energy_to_part_the_unrelaxed_fragments_kJ_per_mol": 379, "their_relaxation_afterwards_kJ_per_mol": {"the rest": -1, "the ligand": 0}}, "ceilings_on_the_rate": {"method": "A rough ceiling, as no path was searched: the equilibrium constant, times the rate at which the two products would rejoin if every collision of hard spheres 5 Å across did so, and at most kT/h. A barrier to rejoining, a change of spin or the need to line up makes the real rate lower, perhaps by powers of ten. It's the forward rate alone, in the high-pressure limit, so a small molecule at a reactor's pressure can be far slower, and a surface far faster. The rates aren't checked against measurements, and an error of 10 kJ/mol changes one 8-fold at 300 °C. The methods share their entropies, whose error can be tenfold too, and isn't in the spread.", "200 °C": {"log10_of_the_rate_per_s": {"ωB97M-V": -24.3, "PBE0-D3(BJ)": -23.1, "r²SCAN-D4": -23.0, "ωB97M(2)": -25.1, "CCSD(T)": -24.7}, "spread_across_methods_in_powers_of_ten": 2.1, "in_ωB97M-V": {"set_by": "the products' parting", "ΔH_kJ_per_mol": 376, "log10_of_the_prefactor_of_exp(−ΔH/RT)_per_s": 17.2}}, "300 °C": {"log10_of_the_rate_per_s": {"ωB97M-V": -17.1, "PBE0-D3(BJ)": -16.1, "r²SCAN-D4": -16.1, "ωB97M(2)": -17.8, "CCSD(T)": -17.4}, "spread_across_methods_in_powers_of_ten": 1.7, "in_ωB97M-V": {"set_by": "the products' parting", "ΔH_kJ_per_mol": 376, "log10_of_the_prefactor_of_exp(−ΔH/RT)_per_s": 17.1}}, "400 °C": {"log10_of_the_rate_per_s": {"ωB97M-V": -12.1, "PBE0-D3(BJ)": -11.2, "r²SCAN-D4": -11.2, "ωB97M(2)": -12.6, "CCSD(T)": -12.3}, "spread_across_methods_in_powers_of_ten": 1.5, "in_ωB97M-V": {"set_by": "the products' parting", "ΔH_kJ_per_mol": 375, "log10_of_the_prefactor_of_exp(−ΔH/RT)_per_s": 17.0}}}, "species": [{"species": "SnH3(OH)", "name": "trihydrido(hydroxo)tin", "formula": "H4OSn", "spin": "singlet", "starts_relaxed": {"by the learned potential": 24, "by DFT, until clearly higher": 3}, "in_PBE0-D3(BJ)": {"bonds_to_the_centre": [{"ligand": "H", "count": 2, "distances_Å": {"Sn–H": 1.71}, "bond_order": 0.91, "relaxed_force_constant_N_per_m": 218, "ligand's_intrinsic_charge_e": -0.16}, {"ligand": "H", "count": 1, "distances_Å": {"Sn–H": 1.7}, "bond_order": 0.94, "relaxed_force_constant_N_per_m": 228, "ligand's_intrinsic_charge_e": -0.14}, {"ligand": "OH", "count": 1, "distances_Å": {"Sn–O": 1.974}, "bond_order": 0.75, "relaxed_force_constant_N_per_m": 318, "ligand's_intrinsic_charge_e": -0.5}], "angles_degrees": {"H–Sn–H": [111, 113], "H–Sn–O": [103, 108]}, "centre's_charge_e": {"intrinsic": 0.96, "Bader": 1.68}, "dipole_moment_D": 1.69, "highest_filled_level_eV": -8.26, "orbital_gap_eV": 7.51, "zero_point_energy_kJ_per_mol": 86.5, "entropy_at_298_K_J_per_mol_K": 287, "strongest_harmonic_infrared_bands_[cm⁻¹,km/mol]": [[495, 88], [611, 135], [699, 152], [1935, 285], [1979, 120]], "atoms_Å": "Sn 0.000 0.000 0.000; H -1.239 -0.992 -0.638; H 1.416 -0.910 0.309; H -0.509 0.907 1.345; O 0.432 1.390 -1.333; H 0.744 1.036 -2.166"}}, {"species": "SnH3", "name": "tin trihydride", "formula": "H3Sn", "spin": "doublet", "⟨S²⟩_in_ωB97M-V": 0.751, "starts_relaxed": {"by the learned potential": 16, "by DFT, until clearly higher": 3}, "in_PBE0-D3(BJ)": {"bonds_to_the_centre": [{"ligand": "H", "count": 3, "distances_Å": {"Sn–H": 1.716}, "bond_order": 0.96, "relaxed_force_constant_N_per_m": 209, "ligand's_intrinsic_charge_e": -0.13}], "angles_degrees": {"H–Sn–H": [110]}, "centre's_charge_e": {"intrinsic": 0.38, "Bader": 1.01}, "centre's_intrinsic_spin_population": 0.93, "dipole_moment_D": 0.27, "highest_filled_level_eV": -6.13, "orbital_gap_eV": 3.09, "zero_point_energy_kJ_per_mol": 46.1, "entropy_at_298_K_J_per_mol_K": 240, "strongest_harmonic_infrared_bands_[cm⁻¹,km/mol]": [[632, 93], [697, 132], [1870, 29], [1907, 440]], "atoms_Å": "Sn 0.000 0.000 0.000; H 1.246 -0.914 -0.747; H 0.474 1.646 0.113; H -0.314 -0.622 1.568"}}, {"species": "OH", "name": "hydroxyl radical", "formula": "HO", "smiles": "[OH]", "spin": "doublet", "⟨S²⟩_in_ωB97M-V": 0.753}], "run_times": ["search over shapes, conformers and spins, with the learned potential OrbMol-v2, 3 runs (2 to 6 atoms): 14 to 18 s each on 4 vCPUs (AMD EPYC, Intel Xeon).", "PBE0-D3(BJ) relaxations and vibrations, in the DFT code, 3 runs (2 to 6 atoms): 5 to 59 s each on 4 vCPUs (AMD EPYC).", "single points in four functionals, with PBE0's charges and bond orders, in the DFT code, 3 runs (2 to 6 atoms): 8 to 34 s each on 4 vCPUs (AMD EPYC).", "PBE0 single points without and with spin–orbit coupling, in the DFT code, 3 runs (2 to 6 atoms): 4 to 5 s each on 4 vCPUs (AMD EPYC).", "CCSD(T) in a triple-zeta basis, and MP2 in a quadruple-zeta one, in the DFT code (6 atoms): 11 s on 8 vCPUs (AMD EPYC).", "CCSD(T) in a triple-zeta basis, and MP2 in a quadruple-zeta one, in the DFT code, 2 runs (2 to 4 atoms): 3 to 10 s each on 4 vCPUs (AMD EPYC).", "PBE0-D3(BJ) single points of the two unrelaxed fragments, in the DFT code (4 atoms): 5 s on 4 vCPUs (AMD EPYC)."]}